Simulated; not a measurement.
{"title": "K dissolved in MoSi₂", "series": ["Guests in MoSi₂, on the Mo site", "Guests in MoSi₂, on the Si site", "K in silicides, on a metal's site", "K in silicides, on a non-metal's site"], "method": "Plane-wave PAW DFT in our DFT code, in a neutral periodic cell of the ideal crystal, of fixed size, at 0 K, with no zero-point energy or spin–orbit coupling. The learned potential PET-OMat-S 1.0 proposed starting structures, and gives none of the values. r²SCAN relaxed them with quicker settings: a 2×2×2 k-mesh, a smearing of 0.2 eV, coarser grids, larger cores for a host's late metals, and plane waves that fade out around 390 eV. r²SCAN's energies are single points at those structures, on a 5×5×5 mesh (interpolated from a coarser one) with that cutoff at 450 eV and a search for lower electronic and magnetic states, and are extrapolated from a smearing of 0.1 eV to none. PBEsol, RPBE and optB86b-vdW gave single points on the coarse mesh, with spin only where r²SCAN has moments and with those structures stretched to each one's own lattice, and take r²SCAN's correction for the mesh.", "definitions": "A solution energy is that of putting one guest atom in the crystal, and is positive where that costs energy. The guest comes from body-centred cubic K. A removed host atom goes to a reservoir at either of two limits. Each is where the host meets that pure element (body-centred cubic Mo; diamond-cubic Si) or, if that comes first, where the other element's vacancies cost nothing. Each method has its own limits, which are named as in r²SCAN. These are outer bounds, which ignore antisites, the host's other compounds and any that the guest would form. A relaxation volume is by how much the defect would swell the crystal at a fixed shape (which the bulk modulus also assumes), from the cell's pressure. The strain energy is roughly what that swelling would take off the solution energy, and hasn't been taken off. A route's highest saddle includes the making of any vacancy, and so is its activation energy in equilibrium, along its easiest direction. Routes and sites that aren't listed aren't compared, and may be lower.", "known_errors": "These solution energies haven't been checked against measurements. In compounds, activation energies were on average 51% off the measured ones, and 9 of 10 were too high. That misses our mark for the values. In tests, a final mesh 1.6 times as dense moved 9 solution energies by 0.03 eV on average (0.9% of their size, and 0.06 eV at most). Cells of twice the size moved 15 solution energies by 0.05 eV on average (1.4% of their size, and 0.19 eV at most). VASP in our DFT code's place moved 9 solution energies by 0.01 eV on average (0.3% of their size, and 0.03 eV at most).", "doubts": ["Some of these results are doubtful; see the notes after them."], "host": {"name": "MoSi₂", "structure": "tetragonal MoSi₂ type", "space_group": "I4/mmm (139)", "r²SCAN lattice constants, Å": [3.202, 3.202, 7.819], "r²SCAN bulk modulus, GPa": 219, "supercell": "192 sites, at least 15.01 Å from their images", "formation energy, eV per atom": {"r²SCAN": -0.47, "PBEsol": -0.6, "RPBE": -0.46, "optB86b-vdW": -0.46}, "r²SCAN mean Bader charges, e": {"Mo": 0.15, "Si": -0.08}, "r²SCAN chemical potentials, in eV from the pure elements'": {"Mo-rich": {"Mo": 0.0, "Si": -0.71}, "Si-rich": {"Mo": -1.41, "Si": 0.0}}}, "sites": {"on the Mo site": {"solution energy, eV": {"against pure Mo": {"r²SCAN": 9.06, "PBEsol": 8.42, "RPBE": 8.6, "optB86b-vdW": 7.99}, "Mo-rich": {"r²SCAN": 9.06, "PBEsol": 8.42, "RPBE": 8.6, "optB86b-vdW": 7.99}, "Si-rich": {"r²SCAN": 7.65, "PBEsol": 6.62, "RPBE": 7.22, "optB86b-vdW": 6.61}}, "in r²SCAN": {"guest's nearest atoms' distances, Å": {"Si": [2.74, 2.74, 2.74, 2.74], "Mo": [3.21, 3.22, 3.23, 3.24]}, "guest's Bader charge, e": 0.45, "guest's Bader volume, Å³": 11.9, "guest's moment, μB": 0.0, "relaxation volume, Å³": 16.8, "those distances in the perfect crystal, Å": {"Si": [2.6, 2.6, 2.6, 2.6, 2.6, 2.6, 2.6, 2.6, 2.62, 2.62], "Mo": [3.2, 3.2, 3.2, 3.2]}, "guest's distance from the site, Å": 0.01, "largest move of a host atom, Å": 0.16, "strain energy of the fixed cell, eV": 0.08, "atoms around the guest (x y z from it, Å)": "Si 0.02 0.01 2.74; Si -1.70 -1.70 1.32; Si 0.02 0.01 -2.74; Si -1.70 -1.70 -1.32; Si -1.69 1.71 1.32; Si -1.69 1.71 -1.32; Si 1.72 -1.69 1.32; Si 1.71 -1.69 -1.32; Si 1.71 1.70 1.32; Si 1.71 1.70 -1.32; Mo -3.21 0.01 0.00; Mo 0.01 -3.22 0.00; Mo 0.01 3.23 0.00; Mo 3.24 0.01 0.00"}}, "on the Si site": {"solution energy, eV": {"against pure Si": {"r²SCAN": 6.57, "PBEsol": 6.56, "RPBE": 6.71, "optB86b-vdW": 6.06}, "Mo-rich": {"r²SCAN": 5.87, "PBEsol": 5.66, "RPBE": 6.02, "optB86b-vdW": 5.37}, "Si-rich": {"r²SCAN": 6.57, "PBEsol": 6.56, "RPBE": 6.71, "optB86b-vdW": 6.06}}, "agreement": "r²SCAN, PBEsol, RPBE and optB86b-vdW put its value against pure Si from 6.06 to 6.71 eV, a spread of 10% of r²SCAN's value.", "in r²SCAN": {"guest's nearest atoms' distances, Å": {"Mo": [2.45, 2.89, 2.89, 2.89, 2.89], "Si": [2.7, 2.7, 2.7, 2.7, 2.86, 3.17, 3.17, 3.17, 3.17]}, "guest's Bader charge, e": 0.45, "guest's Bader volume, Å³": 11.8, "guest's moment, μB": 0.0, "relaxation volume, Å³": 12.8, "those distances in the perfect crystal, Å": {"Si": [2.58, 2.63, 2.63, 2.63, 2.63, 3.2, 3.2, 3.2, 3.2], "Mo": [2.6, 2.6, 2.6, 2.6, 2.62]}, "guest's distance from the site, Å": 0.3, "largest move of a host atom, Å": 0.22, "strain energy of the fixed cell, eV": 0.04, "atoms around the guest (x y z from it, Å)": "Mo 0.00 0.00 2.45; Si 1.75 1.75 1.07; Si -1.75 1.75 1.07; Si -1.75 -1.75 1.07; Si 1.75 -1.75 1.07; Si 0.00 0.00 -2.86; Mo -1.68 1.67 -1.65; Mo 1.68 1.67 -1.65; Mo 1.68 -1.68 -1.65; Mo -1.68 -1.68 -1.65; Si 0.00 3.15 -0.32; Si 3.15 0.00 -0.32; Si 0.00 -3.15 -0.32; Si -3.15 0.00 -0.32"}}}, "notes_on_the_results": {"doubts": ["The route by Si vacancies has doubts, which its own record lists."]}, "run_times": ["r²SCAN relaxation of the perfect supercell, in our DFT code (192 atoms): 129 s on 16 vCPUs (AMD EPYC).", "r²SCAN single points at the full cutoff, on the fine mesh with a search for lower electronic states, and on the coarse mesh, in our DFT code (192 atoms): 718 s on 32 vCPUs (AMD EPYC).", "single points in PBEsol, RPBE, optB86b-vdW, in our DFT code (192 atoms): 216 s on 8 vCPUs (AMD EPYC).", "relaxations of a reference crystal or molecule in each functional, in our DFT code, 8 runs (1 to 8 atoms): 5 to 59 s each on 8 vCPUs (AMD EPYC).", "a search for single sites' forms with the learned potential PET-OMat-S 1.0, which only proposes structures, 2 runs (192 atoms): 68 to 80 s each on 4 vCPUs (AMD EPYC).", "r²SCAN relaxations of one site, in our DFT code, 2 runs (192 atoms): 151 to 153 s each on 8 vCPUs (AMD EPYC).", "r²SCAN single points at the full cutoff, on the fine mesh with a search for lower electronic states, and on the coarse mesh, in our DFT code, 2 runs (192 atoms): 52 to 57 s each on one H100.", "single points in PBEsol, RPBE, optB86b-vdW, in our DFT code, 2 runs (192 atoms): 13 to 14 s each on one H100."]}